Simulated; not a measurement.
{"formula": "LaCu7O12", "space_group": "Im-3", "property": "shifts of the vibrations at Γ with pressure", "method": {"name": "harmonic modes at Γ, from force constants by displacements in r²SCAN, in cells with 1% less and more volume, with the shape and atoms relaxed, in the same magnetic order", "program": "The DFT code, with our own scripts for the modes and their slopes", "known_error": "We haven't tested a magnet's slopes against measurement, but in 14 insulators without moments, half of 62 measured slopes, all under 10 cm⁻¹ per GPa, were met within 0.4."}, "notes": ["A Grüneisen parameter is −d ln ν/d ln V, and a slope is that times the frequency over the bulk modulus, both at zero pressure and 0 K.", "In our tests, two codes' Grüneisen parameters differed by up to 0.15 for lines above 170 cm⁻¹, and mostly by up to 0.4 for those from 90 to 150, and none under 90 was compared. For a line near 90 cm⁻¹ that pressure softens fast, they were −5.9 and −4.4.", "Polar modes are taken at their transverse frequencies.", "The remaining notes are on the crystal's structure and ground state.", "r²SCAN can choose the wrong magnetic order, or give one to a crystal that really has none."], "caution": "Some of these results are doubtful; see the notes after them.", "values": {"highest_mode_slope_cm-1_per_GPa": 4.4, "highest_mode_gruneisen_parameter": 1.47, "least_gruneisen_parameter_of_modes_from_50_cm-1": 0.56, "modes": [{"frequency_cm-1": 142, "symmetry": "Tu", "allowed_in": "infrared", "gruneisen_parameter": 1.6, "slope_cm-1_per_GPa": 1.2, "kinetic_energy_and_motion": "La 62%, Cu 35%"}, {"frequency_cm-1": 160, "symmetry": "Tu", "allowed_in": "infrared", "gruneisen_parameter": 1.2, "slope_cm-1_per_GPa": 1.0, "kinetic_energy_and_motion": "Cu 80%"}, {"frequency_cm-1": 190, "symmetry": "Tu", "allowed_in": "infrared", "gruneisen_parameter": 0.87, "slope_cm-1_per_GPa": 0.8, "kinetic_energy_and_motion": "Cu 71%, O 29%"}, {"frequency_cm-1": 196, "symmetry": "Eu", "allowed_in": "neither Raman nor infrared", "gruneisen_parameter": 0.98, "slope_cm-1_per_GPa": 0.9, "kinetic_energy_and_motion": "Cu 91%"}, {"frequency_cm-1": 211, "symmetry": "Au", "allowed_in": "neither Raman nor infrared", "gruneisen_parameter": 0.56, "slope_cm-1_per_GPa": 0.6, "kinetic_energy_and_motion": "Cu 86%"}, {"frequency_cm-1": 251, "symmetry": "Tu", "allowed_in": "infrared", "gruneisen_parameter": 1.21, "slope_cm-1_per_GPa": 1.5, "kinetic_energy_and_motion": "Cu 92%"}, {"frequency_cm-1": 252, "symmetry": "Tg", "allowed_in": "Raman", "gruneisen_parameter": 1.23, "slope_cm-1_per_GPa": 1.5, "kinetic_energy_and_motion": "O 100%"}, {"frequency_cm-1": 303, "symmetry": "Tu", "allowed_in": "infrared", "gruneisen_parameter": 1.59, "slope_cm-1_per_GPa": 2.4, "kinetic_energy_and_motion": "Cu 76%, O 24%"}, {"frequency_cm-1": 305, "symmetry": "Tu", "allowed_in": "infrared", "gruneisen_parameter": 1.78, "slope_cm-1_per_GPa": 2.7, "kinetic_energy_and_motion": "Cu 74%, O 17%"}, {"frequency_cm-1": 362, "symmetry": "Tu", "allowed_in": "infrared", "gruneisen_parameter": 1.12, "slope_cm-1_per_GPa": 2.0, "kinetic_energy_and_motion": "O 67%, Cu 33%"}, {"frequency_cm-1": 367, "symmetry": "Eg", "allowed_in": "Raman", "gruneisen_parameter": 0.97, "slope_cm-1_per_GPa": 1.8, "kinetic_energy_and_motion": "O 100%"}, {"frequency_cm-1": 395, "symmetry": "Tg", "allowed_in": "Raman", "gruneisen_parameter": 2.67, "slope_cm-1_per_GPa": 5.2, "kinetic_energy_and_motion": "O 100%; stretches Cu–O"}, {"frequency_cm-1": 395, "symmetry": "Tu", "allowed_in": "infrared", "gruneisen_parameter": 0.93, "slope_cm-1_per_GPa": 1.8, "kinetic_energy_and_motion": "O 70%, Cu 30%"}, {"frequency_cm-1": 452, "symmetry": "Tg", "allowed_in": "Raman", "gruneisen_parameter": 2.11, "slope_cm-1_per_GPa": 4.7, "kinetic_energy_and_motion": "O 100%; stretches Cu–O"}, {"frequency_cm-1": 457, "symmetry": "Ag", "allowed_in": "Raman", "gruneisen_parameter": 0.97, "slope_cm-1_per_GPa": 2.2, "kinetic_energy_and_motion": "O 100%"}, {"frequency_cm-1": 526, "symmetry": "Au", "allowed_in": "neither Raman nor infrared", "gruneisen_parameter": 2.24, "slope_cm-1_per_GPa": 5.8, "kinetic_energy_and_motion": "O 86%; stretches Cu–O"}, {"frequency_cm-1": 534, "symmetry": "Tu", "allowed_in": "infrared", "gruneisen_parameter": 1.9, "slope_cm-1_per_GPa": 5.0, "kinetic_energy_and_motion": "O 83%, Cu 17%; stretches Cu–O"}, {"frequency_cm-1": 536, "symmetry": "Tg", "allowed_in": "Raman", "gruneisen_parameter": 1.55, "slope_cm-1_per_GPa": 4.1, "kinetic_energy_and_motion": "O 100%; stretches Cu–O"}, {"frequency_cm-1": 537, "symmetry": "Eu", "allowed_in": "neither Raman nor infrared", "gruneisen_parameter": 2.27, "slope_cm-1_per_GPa": 6.0, "kinetic_energy_and_motion": "O 91%; stretches Cu–O"}, {"frequency_cm-1": 548, "symmetry": "Ag", "allowed_in": "Raman", "gruneisen_parameter": 1.22, "slope_cm-1_per_GPa": 3.3, "kinetic_energy_and_motion": "O 100%; stretches Cu–O"}, {"frequency_cm-1": 585, "symmetry": "Eg", "allowed_in": "Raman", "gruneisen_parameter": 1.26, "slope_cm-1_per_GPa": 3.6, "kinetic_energy_and_motion": "O 100%; stretches Cu–O"}, {"frequency_cm-1": 594, "symmetry": "Tu", "allowed_in": "infrared", "gruneisen_parameter": 1.38, "slope_cm-1_per_GPa": 4.0, "kinetic_energy_and_motion": "O 79%, Cu 21%; stretches Cu–O"}, {"frequency_cm-1": 609, "symmetry": "Tu", "allowed_in": "infrared", "gruneisen_parameter": 1.47, "slope_cm-1_per_GPa": 4.4, "kinetic_energy_and_motion": "O 87%; stretches Cu–O"}], "bulk_modulus_GPa": 202}, "structure": {"cell": {"a": 7.291}, "sites": [["La", "2a", 0, 0, 0], ["Cu", "6b", 0, 0.5, 0.5], ["Cu", "8c", 0.25, 0.25, 0.25], ["O", "24g", 0, 0.1723, 0.3132]], "relaxed_in": "r²SCAN", "starting_structure": "a calculated one from the Alexandria database"}, "ground_state": {"method": "r²SCAN", "program": "dft", "energy_above_hull_meV_per_atom": 4, "magnetic_order": "antiferromagnetic"}, "notes_on_the_results": {"notes": ["Those differ slightly, which adds to the error of any difference between the runs, and can by itself fail a check.", "A separate calculation of its harmonic spectrum, by frozen waves, found no imaginary mode at its own wavevectors.", "The remaining notes are on the crystal's structure and ground state.", "Without a U, the gap in r²SCAN of a compound with moments on an open d shell can be several times too narrow."]}, "run_times": {"this_property": ["r²SCAN relaxation in a fixed cell, 3 runs (40 atoms, 5×5×5 k-mesh, spin-polarised): from 25 s (1 step) to 44 s (3 steps) on 16 vCPUs (AMD EPYC), summing to 1.7 min.", "r²SCAN finite-difference Γ-point phonons with their ground state (40 atoms, 5×5×5 k-mesh, spin-polarised): 40 min on 16 vCPUs (AMD EPYC).", "r²SCAN finite-difference Γ-point phonons with their ground state, 2 runs (40 atoms, 5×5×5 k-mesh, spin-polarised): 15 to 16 min each on 16 vCPUs (AMD EPYC).", "Together these used 20 vCPU-hours."]}}